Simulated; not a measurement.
{"formula": "Cu2HfTe2S", "space_group": "C2/m", "property": "elastic stiffness", "method": {"name": "r²SCAN, from the stresses under strains of about 1% with the atoms relaxed, at 0 K", "program": "dft", "known_error": "In our tests of r²SCAN on semiconductors and insulators without moments, the bulk modulus was typically 6% from the measured one (167 crystals), and the shear modulus 4%, mostly too high (57)."}, "notes": ["The constants are the independent ones, in Voigt's notation, with x along a and y in the plane of a and b.", "The first three moduli are a polycrystal's, as Hill's means of Reuss's and Voigt's bounds, and they give the sound speeds and the Debye temperature. The hydrostatic bulk modulus is a single crystal's, in the limit of zero pressure. The minimum conductivity is Cahill's estimate of what vibrations alone would carry in the same solid fully disordered, at high temperature, and isn't the crystal's.", "An elastically stable crystal can still have unstable vibrations.", "The values leave out spin–orbit coupling.", "The remaining notes are on the crystal's structure and ground state.", "r²SCAN puts Cu's and Ag's filled d levels too high, so such a compound's gap is typically 0.6 to 1.1 eV too narrow, and can close."], "structure": {"cell": {"a": 19.547, "b": 3.986, "c": 7.227, "beta": 98.42}, "sites": [["Cu", "4i", 0.0415, 0, 0.1614], ["Cu", "4i", 0.2872, 0, 0.5772], ["Hf", "4i", 0.3608, 0, 0.9498], ["Te", "4i", 0.2505, 0, 0.2161], ["Te", "4i", 0.4209, 0, 0.625], ["S", "4i", 0.083, 0, 0.8789]], "relaxed_in": "r²SCAN", "starting_structure": "a calculated one from the Open Quantum Materials Database"}, "values": {"bulk_modulus_GPa": 50.1, "shear_modulus_GPa": 25.1, "young_modulus_GPa": 64.6, "poisson_ratio": 0.29, "elastically_stable": true, "elastic_constants_GPa": {"C11": 104, "C12": 32.7, "C13": 31.2, "C22": 115, "C23": 31.9, "C33": 65.7, "C44": 18.6, "C55": 30.9, "C66": 19.5, "C15": 9.7, "C25": 7.3, "C35": 9.1, "C46": 1.6}, "density_g_per_cm3": 7.07, "hydrostatic_bulk_modulus_GPa": 47.3, "bulk_modulus_bounds_GPa": [47.3, 52.9], "shear_modulus_bounds_GPa": [23.9, 26.4], "universal_anisotropy_index": 0.64, "bulk_over_shear_modulus": 1.99, "young_moduli_along_x_y_z_GPa": [85.1, 95.8, 50.7], "linear_compressibilities_along_x_y_z_per_TPa": [5.4, 4.4, 11.4], "longitudinal_sound_speed_km_per_s": 3.44, "transverse_sound_speed_km_per_s": 1.89, "mean_sound_speed_km_per_s": 2.1, "debye_temperature_K": 219, "minimum_lattice_thermal_conductivity_W_per_m_K": 0.49}, "ground_state": {"method": "r²SCAN", "program": "dft", "energy_above_hull_meV_per_atom": 26, "magnetic_order": "none"}, "run_times": {"this_property": ["r²SCAN relaxation in a fixed cell for the elastic constants, 9 runs (12 atoms, 225 k-points): from 21 s (3 steps) to 77 s (6 steps) on 16 vCPUs (AMD EPYC), summing to 7.7 min.", "r²SCAN single point for the elastic constants (12 atoms, 225 k-points): 12 s on 16 vCPUs (AMD EPYC).", "Together these used 2.1 vCPU-hours."]}}